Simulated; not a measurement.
{"material": "amorphous SnO₂", "defect": "Ge in place of Sn", "method": "These results are calculated by density functional theory, in the hybrid HSE06 unless a key names another functional. The film is modelled by 6 periodic cells, with no surface, which were chosen from 8 for a low energy and a wide gap. First the learned potential PET-MAD-S 1.6 quenched them from the melt at about 60 K/ps, with springs to keep hot anions from pairing. r²SCAN then aged each by keeping whichever of over 100 local disturbances lowered it, and r²SCAN+rVV10 relaxed it to zero stress. Plain r²SCAN then relaxed its atoms once more. Each site is a random Sn atom of a cell. The film only relaxes about the defect, and isn't melted or annealed with it, so an impurity that was there during growth may be bonded otherwise. Our plane-wave PAW DFT code relaxed each charge at fixed volume and spin, first in r²SCAN (500 eV) from distorted starts and from the neighbouring charges' structures, and then in HSE06 (450 eV) from the best of those, at the k-point (¼, ¼, ¼), with Γ too for the band edges. Spin–orbit coupling and zero-point motion are left out. Charged cells have Kumagai and Oba's correction, and vertical levels that of Gake et al., both in our own code, with the film's dielectric constants from perturbation theory in r²SCAN, at Γ in one to three of its cells.", "known_error": "In our tests, mostly on vacancies, H and main-group guests in oxides and nitrides, a site's thermodynamic level in HSE06 moved by 0.05 eV in VASP at the same structures (root mean square), by 0.2 in a cell four times as large, and by 0.2 with 60% more starts, which moved a mean of six sites by 0.1. Most hardly moved, and a few by 1 eV or more. Those starts moved HSE06's vertical levels by 0.4 eV, and formation energies in both HSE06 and r²SCAN by 0.2, apart from two sites in Si₃N₄. Where we compared them, HSE06's gaps of such cells lay from about 1.5 eV under measured ones (SiO₂ and AlN) to about 1 over (Nb₂O₅), so whether a level near an edge is in a real film's gap isn't settled.", "check_against_measurements": "In HSE06, eleven vertical levels in amorphous oxides were 0.9 eV from measured absorption, photoemission and detrapping energies (root mean square), which misses our bar of 0.6, though an absorption also has the attraction that these leave out. The error in a change was 1.2 eV, against 2.1 for predicting none. HSE06's thermodynamic levels in two silicate glasses failed against redox potentials in melts: under 80% of pairs were in order, and changes were worse than predicting none. A melt compensates each charge and these cells don't, and the errors follow the defect's charge, by about 1 eV for each unit.", "definitions": "A level is the Fermi level at which two relaxed charges are equal in energy, whatever barrier lies between them. A vertical level keeps the atoms of its first charge, and has no attraction between electron and hole. Each method's edges are its own highest filled and lowest empty levels of the same cell with nothing added. They can be tail states, and they and the film's own traps can lie on the miscoordinated atoms that a fast quench leaves. U is the level at which a charge gains an electron less that at which it loses one. It is given only at sites where every carrier is on or beside the defect, and the spin on the Ge changes in both steps with no bond between anions made or broken, so its mean needn't be the difference of the mean levels. A carrier counts as spread if under about half of it lies in a sphere of 15 atoms' volume. So small a cell can't hold a shallow, hydrogen-like state. A state with no unpaired electron is spin-restricted. Each method has its own state of each charge, which is the lowest that it found, except that one with a spread carrier has to be 0.7 eV lower to count, and one with a carrier trapped elsewhere 0.5 eV. Charges that weren't tried can be lower, as the film itself can trap further carriers. A bond is any contact within 0.45 Å of the covalent radii's sum that no third atom bridges at over 80°. Formation energies have the Fermi level at the method's own valence edge, and exchange atoms with Ge and grey Sn. They leave out what the glass itself gained, where undoing the defect shows a gain. If the Ge held all the change, its formal valence would be the charge plus 4. An atom's spin or share is that in its Voronoi cell.", "charges_tried": ["+1", "0", "−1", "−2"], "site": "4 of 6", "place_angstrom": [0.64, 2.56, 8.49], "bonds_of_the_Sn_that_was_there_in_r2scan": "O at 1.98, O at 1.99, O at 2.01, O at 2.02, O at 2.09, O at 2.20 Å", "the_host_cells_atoms_by_number_of_bonds_in_r2scan": {"O": {"2": 5, "3": 63, "4": 2}, "Sn": {"5": 5, "6": 28, "7": 2}}, "structure_before_relaxing_made_from_the_r2scan_host": {"lattice_angstrom": [[11.402, 0.117, -0.238], [0.113, 10.797, -0.205], [-0.235, -0.208, 10.659]], "positions_angstrom": {"O1": [2.22, 2.74, 1.47], "O2": [10.14, 9.42, 7.21], "O3": [3.36, 10.48, 5.67], "O4": [4.82, 5.14, 2.69], "O5": [4.59, 1.64, 4.82], "O6": [10.45, 1.57, 7.45], "O7": [7.07, 0.49, 0.12], "O8": [5.17, 8.5, 3.96], "O9": [1.44, 6.41, 10.57], "O10": [8.91, 8.32, 10.08], "O11": [3.49, 7.62, 2.02], "O12": [1.9, 9.0, 4.28], "O13": [7.4, 3.14, 1.18], "O14": [3.77, 1.87, 7.65], "O15": [5.37, 4.97, 5.31], "O16": [0.15, 0.41, 1.94], "O17": [3.04, 10.52, -0.05], "O18": [6.83, 8.38, 1.45], "O19": [1.16, 1.47, 4.65], "O20": [9.75, 6.86, 6.24], "O21": [1.24, 2.93, 6.63], "O22": [5.2, -0.11, 2.29], "O23": [4.04, 1.62, 10.19], "O24": [9.22, 9.83, 1.95], "O25": [0.78, 7.86, 6.42], "O26": [7.32, 1.51, 8.49], "O27": [4.08, 4.76, 0.13], "O28": [5.25, 10.15, 8.38], "O29": [9.71, 6.1, 0.91], "O30": [0.21, 1.46, 10.11], "O31": [10.88, 10.2, 4.36], "O32": [9.63, 2.24, 1.26], "O33": [7.23, 6.4, 6.62], "O34": [8.12, 0.89, 6.21], "O35": [3.98, 7.84, 10.3], "O36": [1.44, 0.55, 8.09], "O37": [11.1, 7.4, 3.46], "O38": [4.69, 7.66, 6.62], "O39": [7.44, 8.8, 7.42], "O40": [0.36, 9.16, 9.96], "O41": [5.99, 3.77, 9.64], "O42": [0.21, 4.2, 0.44], "O43": [2.89, 9.01, 8.07], "O44": [4.55, 4.91, 7.85], "O45": [6.12, 10.11, 5.53], "O46": [9.46, 0.08, 9.95], "O47": [8.53, 8.98, 4.76], "O48": [6.99, 6.7, 4.02], "O49": [4.88, 2.65, 2.16], "O50": [3.11, 3.71, 5.02], "O51": [2.17, 5.82, 7.39], "O52": [9.02, 3.25, 9.31], "O53": [7.16, 3.84, 6.95], "O54": [2.89, 0.24, 3.04], "O55": [7.54, 0.88, 3.23], "O56": [1.36, 5.55, 2.45], "O57": [0.16, 5.04, 5.16], "O58": [2.07, 3.61, 9.36], "O59": [10.77, 6.77, 8.64], "O60": [11.27, 3.57, 2.83], "O61": [9.79, 1.86, 4.08], "O62": [2.92, 6.83, 4.86], "O63": [10.98, 4.37, 7.98], "O64": [6.67, 5.95, 1.2], "O65": [8.96, 4.8, 3.41], "O66": [6.96, 3.39, 4.07], "O67": [8.33, 5.88, 9.1], "O68": [6.23, 6.97, 9.26], "O69": [9.41, 3.76, 5.83], "O70": [1.0, 8.77, 1.81], "Sn71": [8.86, 0.12, 4.51], "Sn72": [2.14, 4.84, 0.61], "Sn73": [2.79, 1.8, 5.85], "Sn74": [1.85, 7.33, 3.16], "Sn75": [6.54, 5.22, 8.24], "Sn76": [3.58, 5.39, 6.1], "Sn77": [9.15, 7.83, 8.05], "Sn78": [2.14, 8.26, 10.86], "Sn79": [5.74, 4.19, 1.05], "Sn80": [10.49, 8.4, 5.16], "Sn81": [8.48, 2.84, 2.86], "Sn82": [4.77, 8.16, 8.59], "Sn83": [5.46, 7.08, 2.52], "Sn84": [7.95, 7.13, 0.25], "Sn85": [10.74, 5.54, 2.77], "Sn86": [0.23, 2.34, 1.35], "Sn87": [2.69, 8.52, 6.11], "Sn88": [0.23, 5.89, 7.07], "Sn89": [6.62, 8.07, 5.49], "Sn90": [11.21, 3.16, 4.88], "Sn91": [10.58, 9.77, 0.51], "Sn92": [3.67, 1.19, 1.41], "Sn93": [4.03, 3.37, 9.06], "Sn94": [10.11, 5.09, 9.69], "Sn95": [1.11, 10.56, 3.38], "Sn96": [3.26, 0.17, 8.91], "Sn97": [7.62, 4.99, 5.15], "Sn98": [8.7, 2.59, 7.31], "Sn99": [7.24, 10.33, 1.57], "Sn100": [11.01, -0.07, 8.61], "Sn101": [4.91, 3.5, 4.0], "Sn102": [6.89, 10.73, 7.26], "Sn103": [8.13, 1.72, 10.36], "Sn104": [4.68, 10.48, 4.02], "Ge105": [0.64, 2.56, 8.49]}}, "gap_in_hse06_ev": 2.2, "gap_in_r2scan_ev": 1.12, "levels": [{"charges": "+1/0", "above_valence_edge_in_hse06_ev": 1.01, "below_conduction_edge_in_hse06_ev": 1.19, "above_valence_edge_in_r2scan_ev": 0.19, "notes_on_hse06": ["Here a carrier lies mainly on the film's atoms beyond the defect's first neighbours at charge +1, in a trap that the film has anyway or that the defect made."]}, {"charges": "0/−1", "above_valence_edge_in_hse06_ev": null, "below_conduction_edge_in_hse06_ev": null, "notes_on_hse06": ["Here there is no value, as a carrier is spread over the cell at charge −1."]}, {"charges": "−1/−2", "above_valence_edge_in_hse06_ev": null, "below_conduction_edge_in_hse06_ev": null, "notes_on_hse06": ["Here there is no value, as a carrier is spread over the cell at charge −1 and −2."]}], "states_in_hse06": [{"charge": "+1", "unpaired_electrons": 1, "carriers": "some trapped elsewhere in the film", "lowest_of_the_charges_tried_at_fermi_levels": "below 1.01 eV", "formation_energy_in_r2scan_ev": -0.54, "correction_included_in_hse06_ev": 0.03, "bonds_of_the_added_Ge": "O at 1.82, O at 1.84, O at 1.86, O at 1.87, O at 1.96, O at 2.05 Å", "atoms_with_most_spin": [{"atom": "O9", "spin": 0.89, "from_the_added_atom_angstrom": 4.4, "bonds": "Sn at 2.10, Sn at 2.17 Å"}], "other_minima": [{"uncorrected_energy_over_this_in_hse06_ev": 0.41, "unpaired_electrons": 1}, {"uncorrected_energy_over_this_in_hse06_ev": 0.51, "unpaired_electrons": 1}], "unpaired_electrons_tried_in_either_method": [1], "starts": {"HSE06": 3, "r²SCAN": 15}, "largest_force_ev_per_angstrom": 0.033, "relaxed_positions_of_atoms_that_moved_over_0.15_angstrom": {"O9": [1.58, 6.33, 10.42], "O21": [1.23, 2.87, 6.77], "O30": [0.1, 1.68, 10.03], "O35": [3.67, 7.53, 10.06], "O36": [1.44, 0.69, 8.22], "O42": [0.11, 4.26, 0.55], "O57": [0.25, 5.02, 5.32], "O58": [2.0, 3.44, 9.32], "O63": [11.08, 4.27, 8.08], "O70": [0.94, 8.6, 1.69], "Sn72": [2.11, 4.63, 0.6], "Sn85": [10.69, 5.49, 2.54]}}, {"charge": "0", "unpaired_electrons": 0, "lowest_of_the_charges_tried_at_fermi_levels": "above 1.01 eV", "formation_energy_in_r2scan_ev": -0.35, "bonds_of_the_added_Ge": "O at 1.83, O at 1.83, O at 1.86, O at 1.86, O at 1.97, O at 2.08 Å", "unpaired_electrons_tried_in_either_method": [0], "starts": {"HSE06": 1, "r²SCAN": 7}, "largest_force_ev_per_angstrom": 0.007, "relaxed_positions_of_atoms_that_moved_over_0.15_angstrom": {"O30": [0.11, 1.68, 10.01], "O36": [1.44, 0.67, 8.19], "O42": [0.12, 4.28, 0.57], "O57": [0.25, 5.01, 5.32], "O58": [1.99, 3.47, 9.31], "O63": [11.09, 4.28, 8.08], "Sn85": [10.72, 5.49, 2.56]}}, {"charge": "−1", "unpaired_electrons": 1, "carriers": "some spread over the cell", "bonds_of_the_added_Ge": "O at 1.83, O at 1.83, O at 1.86, O at 1.86, O at 1.97, O at 2.08 Å", "atoms_with_most_spin": [{"atom": "Sn97", "spin": 0.02, "from_the_added_atom_angstrom": 5.9, "bonds": "O at 2.03, O at 2.05, O at 2.14, O at 2.19, O at 2.24, O at 2.27, O at 2.28 Å"}], "unpaired_electrons_tried_in_either_method": [1], "starts": {"HSE06": 2, "r²SCAN": 8}, "largest_force_ev_per_angstrom": 0.006, "relaxed_positions_of_atoms_that_moved_over_0.15_angstrom": {"O30": [0.12, 1.68, 10.02], "O36": [1.45, 0.67, 8.19], "O42": [0.13, 4.28, 0.56], "O57": [0.24, 5.01, 5.3], "O58": [1.99, 3.46, 9.31], "O63": [11.09, 4.27, 8.07], "Sn85": [10.72, 5.5, 2.59]}}, {"charge": "−2", "unpaired_electrons": 0, "carriers": "some spread over the cell", "bonds_of_the_added_Ge": "O at 1.83, O at 1.83, O at 1.86, O at 1.86, O at 1.97, O at 2.08 Å", "other_minima": [{"uncorrected_energy_over_this_in_hse06_ev": 0.8, "unpaired_electrons": 2}], "unpaired_electrons_tried_in_either_method": [0, 2], "starts": {"HSE06": 2, "r²SCAN": 18}, "largest_force_ev_per_angstrom": 0.005, "relaxed_positions_of_atoms_that_moved_over_0.15_angstrom": {"O30": [0.13, 1.67, 10.01], "O36": [1.46, 0.67, 8.18], "O42": [0.14, 4.27, 0.55], "O58": [2.0, 3.46, 9.31], "O63": [11.09, 4.26, 8.07], "Sn85": [10.73, 5.5, 2.62]}}]}